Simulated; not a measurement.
{"formula": "NaC6O2Br4", "space_group": "P2_1/c", "property": "one free layer's structure and bands, and the energy to peel it off the crystal", "method": {"name": "r²SCAN+rVV10, with HSE06 for the gap that is marked so", "program": "dft", "known_error": "Layers with moments or a Hubbard U are all but untested against measurement, and in our tests of r²SCAN+rVV10 on others its exfoliation energies lay within the wide scatter of measurements for three crystals and 35% under the one measurement for a fourth, the gaps of 11 monolayers were on average a fifth narrower than tunnelling spectra give on a substrate (which itself narrows them), and the ionisation energies of three dichalcogenides were within 0.15 eV of the usual values on a substrate, so that with the narrow gaps their affinities came out 0.4 to 0.6 eV too large, while wide-gap BN's ionisation energy was 1.5 eV too small. Those tests were all without HSE06."}, "notes": ["The gap is called direct or indirect in the zone of the layer's magnetic cell.", "Here k is in the reciprocal vectors of the layer's cell.", "The layer's values leave out spin–orbit coupling.", "The free layer keeps the order of spins that it has within the crystal, and no other was tried.", "The shortest contact between the crystal's layers is Br–Br.", "The layer was relaxed with about 14 Å of vacuum between its images, keeping its symmetry, and wasn't tested for distortions or unstable vibrations. Its cell is converged to about 0.3% by its stress, with any steps made between relaxations in fixed cells.", "The space group and the ground state are the bulk crystal's, as are the sizes of the errors in the later notes, though their warnings about the method hold for the layer too.", "The remaining notes are on the crystal's structure and ground state.", "r²SCAN+rVV10 can choose the wrong magnetic order, or give one to a crystal that really has none."], "caution": "Some of these results are doubtful; see the notes after them.", "values": {"exfoliation_energy_meV_per_Å2": 15.3, "exfoliation_energy_meV_per_atom": 35, "layer_band_gap_eV": 0.61, "layer_gap_is_direct": null, "layer_least_direct_gap_eV": 0.61, "layer_least_direct_gap_at": "k = (0.5, −0.5)", "layer_band_gap_hse06_eV": 1.35, "layer_ionisation_energy_eV": 5.2, "layer_electron_affinity_eV": 4.59, "layer_magnetic_order": "antiferromagnetic", "layer_thickness_between_outermost_nuclei_Å": 5.48, "layer_strain_when_freed_percent": {"least": 0.1, "greatest": 1.3}, "layer_spacing_in_the_crystal_Å": 7.61, "shortest_contact_between_layers_Å": 3.72}, "structure": {"free_layer": {"layer_group_in_its_standard_setting": "p-1", "cell": {"a": 7.378, "b": 8.96, "gamma": 113.66}, "columns": ["element", "x", "y", "height_Å"], "atoms": [["Na", 0.0, 0.0, 0.0], ["Na", 0.5, 0.0, 0.0], ["C", 0.3967, 0.4328, -1.189], ["C", 0.8967, 0.4328, -1.189], ["C", 0.4797, 0.5984, -1.032], ["C", 0.9797, 0.5984, -1.032], ["C", 0.4116, 0.3244, -0.16], ["C", 0.9116, 0.3244, -0.16], ["C", 0.0884, 0.6756, 0.16], ["C", 0.5884, 0.6756, 0.16], ["C", 0.0203, 0.4017, 1.032], ["C", 0.5203, 0.4017, 1.032], ["C", 0.1033, 0.5672, 1.189], ["C", 0.6033, 0.5672, 1.189], ["O", 0.3344, 0.1722, -0.293], ["O", 0.8344, 0.1722, -0.293], ["O", 0.1656, 0.8278, 0.293], ["O", 0.6656, 0.8278, 0.293], ["Br", 0.2608, 0.3313, -2.741], ["Br", 0.7608, 0.3313, -2.741], ["Br", 0.4658, 0.7416, -2.364], ["Br", 0.9658, 0.7416, -2.364], ["Br", 0.0342, 0.2584, 2.364], ["Br", 0.5342, 0.2584, 2.364], ["Br", 0.2392, 0.6687, 2.741], ["Br", 0.7392, 0.6687, 2.741]], "relaxed_in": "r²SCAN+rVV10"}, "bulk_crystal": {"cell": {"a": 8.131, "b": 3.673, "c": 16.388, "beta": 111.8}, "sites": [["Na", "2a", 0, 0, 0], ["C", "4e", 0.3118, 0.0057, 0.4835], ["C", "4e", 0.3796, 0.6337, 0.9194], ["C", "4e", 0.4429, 0.1415, 0.5646], ["O", "4e", 0.1492, 0.0063, 0.4699], ["Br", "4e", 0.2072, 0.706, 0.3131], ["Br", "4e", 0.3537, 0.183, 0.1479]], "relaxed_in": "r²SCAN+rVV10", "starting_structure": "a measured one from the Crystallography Open Database"}}, "ground_state": {"method": "r²SCAN+rVV10", "program": "dft", "energy_above_hull_meV_per_atom": 324, "magnetic_order": "antiferromagnetic"}, "notes_on_the_results": {"notes": ["The layer's gap comes out indirect, with its valence top at a point near k = (0.4, −0.67) and its conduction bottom at k = (0.5, 0), but by under 0.1 eV, too little for the method to settle.", "In HSE06, by the DFT code, at the same positions and without spin–orbit coupling, the layer's gap is 1.35 eV. The crystal's gap in HSE06 is 1.33 eV.", "The cell given is the layer's magnetic one, with 2 times the area of its chemical cell.", "The remaining notes are on the crystal's structure and ground state.", "Where a spin is spread over several atoms, as here, the gap in r²SCAN+rVV10 was typically about half of HSE06's in our tests."]}, "run_times": {"this_property": ["r²SCAN+rVV10 single point, 12 runs (spin-polarised): from 18 s (26 atoms, 25 k-points, cell with vacuum) to 3.1 min (52 atoms, 75 k-points) on 16 vCPUs (AMD EPYC), summing to 25 min.", "r²SCAN+rVV10 relaxation in a fixed cell, 11 runs (26 atoms, 25 k-points, spin-polarised, cell with vacuum): from 23 s (5 steps) to 71 s (9 steps) on 16 vCPUs (AMD EPYC), summing to 7.0 min.", "r²SCAN+rVV10 single point with band energies, 2 runs (26 atoms, 20 k-points, spin-polarised, cell with vacuum): 58 s (bands at 83 k-points) and 58 s (bands at 60 k-points) on 16 vCPUs (AMD EPYC).", "HSE06 single point with band energies, 2 runs (spin-polarised): 1.7 min (52 atoms, 9 k-points, bands at 3 k-points) and 1.8 min (26 atoms, 6 k-points, bands at 8 k-points, cell with vacuum) on 32 vCPUs (AMD EPYC).", "Together these used 11 vCPU-hours."]}}